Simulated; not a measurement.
{"formula": "RbLiZn2O3", "space_group": "P4_2/mnm", "property": "relaxed structure and formation energy", "method": {"name": "r²SCAN", "program": "dft", "known_error": "On oxides and halides in our tests, it missed measured formation enthalpies by 0.07 eV per atom and volumes by 1% on average. Its competing phases and elements may have used any of our builds. Put on one zero, their energies agreed within 0.13 meV per atom in nine of ten, but about one magnetic run in fifty ended in another state."}, "notes": ["A learned potential took the relaxation's first steps, and DFT finished it. No distortion of lower symmetry was looked for, except any that an order of spins or orbitals brings, so the crystal may be unstable against one.", "The hull is built from a list of measured and predicted phases of these elements, in the same method. Most of those were relaxed by a learned potential and then loosely by DFT, which in a few left the potential's cell as it was.", "A label such as O1 counts that element's sites, in the structure's order.", "The formation energy is relative to bcc Rb, bcc Li, hcp Zn and O₂ molecules.", "Our list of phases has no other structure of this formula, so none was compared.", "The gap in r²SCAN is typically 20 to 30% too narrow, by our tests."], "values": {"formation_energy_eV_per_atom": -1.685, "energy_above_hull_meV_per_atom": 0, "cohesive_energy_eV_per_atom": 3.65, "band_gap_eV": 2.53, "gap_is_direct": true, "least_direct_gap_eV": 2.53, "density_g_per_cm3": 4.96, "volume_Å3_per_atom": 12.97, "magnetic_order": "none", "dimensions_of_bonding": 3, "is_polar": false, "nearest_neighbours_Å": {"Li–O": 1.92, "Zn–O": 1.94, "Rb–O": 2.97}, "neighbours": {"Rb": "8 O (4 at 2.97 and 4 at 3.12 Å) [RbO₈ cube; 1 more O at 3.63 Å]", "Li": "4 O (2 at 1.92 and 2 at 1.96 Å) [LiO₄ tetrahedron, angles 103 to 126°]", "Zn": "4 O (1 at 1.94, 2 at 1.99 and 1 at 2.05 Å) [ZnO₄ tetrahedron, angles 98 to 118°]", "O1": "2 Li at 1.92 Å, 2 Zn at 2.05 Å and 4 Rb at 3.12 Å", "O2": "3 Zn (1 at 1.94 and 2 at 1.99 Å), 1 Li at 1.96 Å and 2 Rb at 2.97 Å"}, "shortest_distances_of_other_pairs_Å": {"Li–Zn": 2.53, "Rb–Rb": 3.19, "Zn–Zn": 3.21, "Rb–Li": 3.24, "Rb–Zn": 3.34, "Li–Li": 3.42}, "lowest_mixture_of_other_formulas": [{"formula": "RbLiZnO2", "space_group": "C2/m", "share_of_atoms": 0.714, "formation_energy_eV_per_atom": -1.684, "structure_is_from": "OQMD"}, {"formula": "ZnO", "space_group": "P6_3mc", "share_of_atoms": 0.286, "formation_energy_eV_per_atom": -1.636, "structure_is_from": "the Materials Project"}], "energy_above_that_mixture_meV_per_atom": -14}, "measured": ["Measured at an unlisted temperature: a = 10.338 Å and c = 3.428 Å (Baier et al., Zeitschrift für anorganische und allgemeine Chemie 568, 136, 1989; COD 1539623). The relaxed volume is 0.8% smaller. In the measured cell, the relaxed fractional coordinates put every atom within 0.02 Å of its measured place.", "Measured: volume 13.08 Å³/atom (diffraction)."], "structure": {"cell": {"a": 10.308, "c": 3.419}, "sites": [["Rb", "4f", 0.1095, 0.1095, 0], ["Li", "4g", 0.2015, 0.7985, 0], ["Zn", "8i", 0.1718, 0.4271, 0], ["O", "4f", 0.3583, 0.3583, 0], ["O", "8i", 0.1545, 0.6143, 0]], "relaxed_in": "r²SCAN", "before_relaxation": {"source": "a measured one from the Crystallography Open Database", "space_group": "P4_2/mnm", "cell": {"a": 10.338, "c": 3.428}, "sites": [["Rb", "4f", 0.1087, 0.1087, 0], ["Li", "4g", 0.2028, 0.7972, 0], ["Zn", "8i", 0.1715, 0.4266, 0], ["O", "4f", 0.3596, 0.3596, 0], ["O", "8i", 0.1544, 0.6135, 0]]}}, "notes_on_the_results": {"notes": ["Through its 4 O, Li shares edges with 4 Zn, and corners with 2 Li (Li–O–Li 126°) and 2 Zn. Through its 4 O, Zn shares edges with 2 Li, and corners with 1 Li and 7 Zn (Zn–O–Zn 110 to 130°). That count leaves out Rb.", "The relaxed crystal is itself among the listed phases, one from the Materials Project, and the Materials Project or the COD lists a sample in its space group.", "No moments survive from a start with parallel spins.", "The band gap is direct, at Γ."]}, "run_times": {"relaxation_and_ground_state": ["The learned potential PET-MAD, first guess at the structure, which DFT may not use (28 atoms): 12 s on 4 vCPUs (Intel Xeon).", "r²SCAN single point, 2 runs (28 atoms): 22 s (32 k-points, spin-polarised) and 24 s (108 k-points) on 4 vCPUs (AMD EPYC).", "r²SCAN relaxation (28 atoms, 32 k-points, 6 steps): 31 s on 16 vCPUs (Intel Xeon).", "r²SCAN single point with band energies (28 atoms, 32 k-points, bands at 45 k-points): 13 s on 16 vCPUs (AMD EPYC).", "r²SCAN single point with band energies (28 atoms, 32 k-points, bands at 3 k-points): 12 s on 4 vCPUs (AMD EPYC).", "Together these used 16 vCPU-minutes."]}}